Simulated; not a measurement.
{"formula": "LaCuOS", "space_group": "P4/nmm", "property": "surface energy and band edges", "of": {"face": "(1 0 2)", "termination": "CuO, with LaS at 0.56 Å beneath it as cut"}, "method": {"name": "r²SCAN on a slab, with HSE06 for the band edges that are marked so", "program": "dft", "known_error": "In our tests on ten faces, ionisation energies were on average 0.4 eV off in HSE06 and 0.8 in r²SCAN, and up to 1.1 and 1.7 too low (MgO), and seven faces' affinities 0.3 and 0.4 eV off on average, and up to 0.9 and 1.2; the surface energy is untested."}, "notes": ["The band edges are the crystal's own, and leave out the face's states in the gap.", "The cut breaks 8.6 La–S (3.26 Å), 4.3 Cu–S (2.40 Å) and 4.3 La–O (2.36 Å) bonds per nm², besides 4.3 Cu–Cu (2.81 Å) contacts, for the two new faces together.", "The slab is bare and stoichiometric. A learned potential (PET-OMat) chose its cut and starting positions, from which r²SCAN relaxed it, with its middle held. A reconstruction may have been missed.", "The remaining notes are on the crystal's structure and ground state.", "r²SCAN puts Cu's and Ag's filled d levels too high, so such a compound's gap is typically 0.6 to 1.1 eV too narrow, and can close."], "structure": {"origin_choice": 2, "cell": {"a": 3.98, "c": 8.536}, "sites": [["La", "2c", 0.25, 0.25, 0.3515], ["Cu", "2a", 0.75, 0.25, 0], ["O", "2b", 0.75, 0.25, 0.5], ["S", "2c", 0.25, 0.25, 0.8419]], "relaxed_in": "r²SCAN", "starting_structure": "a measured one from the Crystallography Open Database", "slab": {"atoms": 48, "thickness_A": 17.5, "surface_cell": {"a": 3.98, "b": 11.67, "gamma": 90.0}}}, "values": {"surface_energy_J_per_m2": 0.65, "ionisation_energy_eV": 3.87, "electron_affinity_eV": 1.95, "ionisation_energy_hse06_eV": 4.45, "electron_affinity_hse06_eV": 1.56, "gap_at_face_eV": 1.66, "filled_surface_states_above_valence_top_eV": 0.27, "tensile_surface_stress_averaged_over_directions_N_per_m": 1.5, "outer_atoms_move_out_from_slab_middle_A": {"Cu": -0.53, "O": 0.06}}, "ground_state": {"method": "r²SCAN", "program": "dft", "energy_above_hull_meV_per_atom": 0, "magnetic_order": "none"}, "run_times": {"this_property": ["The learned potential PET-OMat, first guess at the structure, which DFT may not use (8 atoms): 8 s on 4 vCPUs (AMD EPYC).", "The learned potential PET-OMat, screening and relaxations of candidate slabs, 3 runs (at most 128 atoms): from 24 s (1 face) to 3.7 min (13 faces) on 16 vCPUs (AMD EPYC), summing to 5.1 min.", "r²SCAN relaxation in a fixed cell (32 atoms, 10 k-points, cell with vacuum, 6 steps): 4 s on one H100 GPU.", "r²SCAN relaxation in a fixed cell, 2 runs (24 atoms, 10 k-points, cell with vacuum): 31 s (6 steps) and 37 s (7 steps) on 4 vCPUs.", "r²SCAN single point, 6 runs: from 7 s (8 atoms, 126 k-points) to 52 s (32 atoms, 12 k-points, cell with vacuum) on 4 vCPUs (AMD EPYC), summing to 2.6 min.", "r²SCAN relaxation in a fixed cell, 5 runs (10 k-points, cell with vacuum): from 25 s (24 atoms, 6 steps) to 70 s (48 atoms, 6 steps) on 16 vCPUs (Intel Xeon), summing to 3.2 min.", "r²SCAN single point, 4 runs (cell with vacuum): from 20 s (40 atoms, 18 k-points) to 29 s (48 atoms, 12 k-points) on 16 vCPUs (Intel Xeon), summing to 1.7 min.", "r²SCAN single point, 5 runs (cell with vacuum): from 18 s (24 atoms, 8 k-points) to 50 s (24 atoms, 18 k-points) on 4 vCPUs (Intel Xeon), summing to 2.6 min.", "r²SCAN single point with band energies, 4 runs (cell with vacuum): from 47 s to 64 s (both of those: 40 atoms, 18 k-points, bands at 21 k-points) on 16 vCPUs (Intel Xeon), summing to 3.9 min.", "r²SCAN single point with band energies (8 atoms, 64 k-points, bands at 1 k-point): 7 s on 4 vCPUs (Intel Xeon).", "HSE06 single point (8 atoms, 64 k-points): 25 s on 16 vCPUs (Intel Xeon).", "HSE06 single point, 4 runs (8 k-points, cell with vacuum): from 56 s (24 atoms) to 1.8 min (32 atoms) on 16 vCPUs (Intel Xeon), summing to 5.1 min.", "Together these used 5.6 vCPU-hours and 4 s of an H100.", "These runs were for 4 cuts of its faces together."]}}